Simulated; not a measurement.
{"material": "amorphous In₀.₇Ti₀.₃O₁N₀.₄₃ on 4H-SiC", "family": "amorphous insulators on GaN and silicon carbide", "design": {"channel": "4H-SiC", "host": "In", "guest": "Ti", "share": 0.3, "nitrogen": 0.3}, "what": "one periodic stack of amorphous In₀.₇Ti₀.₃O₁N₀.₄₃ and 4H-SiC(0001), with two interfaces", "formula": "In33Ti14C120H24N23O55Si120", "method": "Quenched from the melt with the learned potential PET-MAD, and partly relaxed in r²SCAN with the channel's inner planes held. The barriers use this stack's line-up, HSE06 edges for the channel, and dielectric-dependent PBE0 edges for the vibrating glass. The channel is two mirrored halves, whose backs are capped with hydrogen and face each other across a gap.", "check_against_measurements": {"summary": "Barriers for holes were compared with 18 photoemission values from three groups, mostly of simple oxides on GaN. A change of insulator within one group's values was 0.63 eV off, against 1.03 eV for predicting no change, but among the metal oxides alone it was hardly better than predicting no change. Barriers for electrons failed the same check (1.6 eV off, no better than no change), and oxynitrides, the interface's own dipole and the other properties are unchecked.", "properties": {"barrier for holes": {"bar": "missed, with an error in a change of 0.63 eV, where 0.5 was allowed and predicting no change gives 1.03", "least_change_taken_as_resolved": "0.65 eV"}}, "failed": {"barrier for electrons": "an error in a change of 1.63 eV, against a bar of 0.50 and 1.60 for predicting no change"}}, "caveats": ["By our own rule, a cell is partly crystallised if its cations' strongest Bragg peak is over half a perfect crystal's. Glassy ones have 0.15 to 0.4 of it, and some lie between.", "The hybrid's gaps of these glasses can miss those of real films by about 2 eV either way. Silica's is 9.9 eV against a measured 8.9 (Afanas'ev and Stesmans, 2000), and MgO's barriers on GaN are 2.3 eV for holes and 0.1 for electrons, against a measured 1.2 and 2.8 (Supardan and colleagues, 2019)."], "caution": "Some of these results are doubtful; see the notes after them.", "quench_ps": 14.7, "partly_crystallised": false, "strongest_bragg_peak_of_the_cations": 0.348, "barriers_ev": {"electrons": -1.558, "holes": 0.867}, "r2scan_gap_at_one_k_point_ev": 1.287, "largest_force_left_ev_angstrom": 0.834, "structure_from_learned_potential": {"lattice_angstrom": [[9.228, 5.328, 0.0], [-9.228, 5.328, 0.0], [0.0, 0.0, 46.71]], "sites_fractional": [["Si", 0.0038, 0.5038, 0.5878], ["Si", 0.1679, 0.8318, 0.5884], ["Si", 0.0013, 0.0049, 0.5865], ["Si", 0.1635, 0.3338, 0.5865], ["Si", 0.337, 0.6702, 0.588], ["Si", 0.3339, 0.1718, 0.5876], ["Si", 0.5005, 0.5034, 0.5863], ["Si", 0.6706, 0.8377, 0.5873], ["Si", 0.5009, 0.0085, 0.5891], ["Si", 0.6697, 0.3428, 0.5859], ["Si", 0.8363, 0.6743, 0.5879], ["Si", 0.8314, 0.1712, 0.5863], ["C", 0.1703, 0.669, 0.574], ["C", 0.3319, 0.0019, 0.5746], ["C", 0.1673, 0.1703, 0.5732], ["C", 0.3326, 0.5022, 0.5739], ["C", 0.5021, 0.8385, 0.5749], ["C", 0.5002, 0.337, 0.5731], ["C", 0.6683, 0.6702, 0.5734], ["C", 0.8342, 0.0042, 0.5732], ["C", 0.6657, 0.1721, 0.5734], ["C", 0.8388, 0.508, 0.5739], ["C", 0.0035, 0.8372, 0.5742], ["C", 0.9995, 0.3364, 0.5732], ["Si", 0.1675, 0.6673, 0.5333], ["Si", 0.3328, 1.0, 0.5337], ["Si", 0.1667, 0.1671, 0.5329], ["Si", 0.3331, 0.5005, 0.5331], ["Si", 0.5002, 0.8343, 0.5337], ["Si", 0.4997, 0.3336, 0.5328], ["Si", 0.6671, 0.6672, 0.533], ["Si", 0.8333, 0.0005, 0.5329], ["Si", 0.6659, 0.1672, 0.533], ["Si", 0.8347, 0.5017, 0.5332], ["Si", 0.0008, 0.8338, 0.5333], ["Si", 0.9998, 0.3339, 0.5329], ["C", 0.1667, 0.5, 0.5194], ["C", 0.3333, 0.8333, 0.5194], ["C", 0.1667, 1.0, 0.5194], ["C", 0.3333, 0.3333, 0.5194], ["C", 0.5, 0.6667, 0.5194], ["C", 0.5, 0.1667, 0.5194], ["C", 0.6667, 0.5, 0.5194], ["C", 0.8333, 0.8333, 0.5194], ["C", 0.6667, 1.0, 0.5194], ["C", 0.8333, 0.3333, 0.5194], ["C", 0.0, 0.6667, 0.5194], ["C", 0.0, 0.1667, 0.5194], ["Si", 0.1667, 0.5, 0.4789], ["Si", 0.3333, 0.8333, 0.4789], ["Si", 0.1667, 1.0, 0.4789], ["Si", 0.3333, 0.3333, 0.4789], ["Si", 0.5, 0.6667, 0.4789], ["Si", 0.5, 0.1667, 0.4789], ["Si", 0.6667, 0.5, 0.4789], ["Si", 0.8333, 0.8333, 0.4789], ["Si", 0.6667, 1.0, 0.4789], ["Si", 0.8333, 0.3333, 0.4789], ["Si", 0.0, 0.6667, 0.4789], ["Si", 0.0, 0.1667, 0.4789], ["C", 0.1667, 0.6667, 0.4654], ["C", 0.3333, 0.0, 0.4654], ["C", 0.1667, 0.1667, 0.4654], ["C", 0.3333, 0.5, 0.4654], ["C", 0.5, 0.8333, 0.4654], ["C", 0.5, 0.3333, 0.4654], ["C", 0.6667, 0.6667, 0.4654], ["C", 0.8333, 0.0, 0.4654], ["C", 0.6667, 0.1667, 0.4654], ["C", 0.8333, 0.5, 0.4654], ["C", 0.0, 0.8333, 0.4654], ["C", 0.0, 0.3333, 0.4654], ["Si", 0.1667, 0.6667, 0.425], ["Si", 0.3333, 0.0, 0.425], ["Si", 0.1667, 0.1667, 0.425], ["Si", 0.3333, 0.5, 0.425], ["Si", 0.5, 0.8333, 0.425], ["Si", 0.5, 0.3333, 0.425], ["Si", 0.6667, 0.6667, 0.425], ["Si", 0.8333, 0.0, 0.425], ["Si", 0.6667, 0.1667, 0.425], ["Si", 0.8333, 0.5, 0.425], ["Si", 0.0, 0.8333, 0.425], ["Si", 0.0, 0.3333, 0.425], ["C", 1.0, 0.5, 0.4116], ["C", 0.1667, 0.8333, 0.4116], ["C", 0.0, 0.0, 0.4116], ["C", 0.1667, 0.3333, 0.4116], ["C", 0.3333, 0.6667, 0.4116], ["C", 0.3333, 0.1667, 0.4116], ["C", 0.5, 0.5, 0.4116], ["C", 0.6667, 0.8333, 0.4116], ["C", 0.5, 1.0, 0.4116], ["C", 0.6667, 0.3333, 0.4116], ["C", 0.8333, 0.6667, 0.4116], ["C", 0.8333, 0.1667, 0.4116], ["Si", 1.0, 0.5, 0.3711], ["Si", 0.1667, 0.8333, 0.3711], ["Si", 0.0, 0.0, 0.3711], ["Si", 0.1667, 0.3333, 0.3711], ["Si", 0.3333, 0.6667, 0.3711], ["Si", 0.3333, 0.1667, 0.3711], ["Si", 0.5, 0.5, 0.3711], ["Si", 0.6667, 0.8333, 0.3711], ["Si", 0.5, 1.0, 0.3711], ["Si", 0.6667, 0.3333, 0.3711], ["Si", 0.8333, 0.6667, 0.3711], ["Si", 0.8333, 0.1667, 0.3711], ["C", 0.1667, 0.6667, 0.3576], ["C", 0.3333, 0.0, 0.3576], ["C", 0.1667, 0.1667, 0.3576], ["C", 0.3333, 0.5, 0.3576], ["C", 0.5, 0.8333, 0.3576], ["C", 0.5, 0.3333, 0.3576], ["C", 0.6667, 0.6667, 0.3576], ["C", 0.8333, 0.0, 0.3576], ["C", 0.6667, 0.1667, 0.3576], ["C", 0.8333, 0.5, 0.3576], ["C", 0.0, 0.8333, 0.3576], ["C", 0.0, 0.3333, 0.3576], ["H", 0.1667, 0.6667, 0.3347], ["H", 0.3333, 0.0, 0.3347], ["H", 0.1667, 0.1667, 0.3347], ["H", 0.3333, 0.5, 0.3347], ["H", 0.5, 0.8333, 0.3347], ["H", 0.5, 0.3333, 0.3347], ["H", 0.6667, 0.6667, 0.3347], ["H", 0.8333, 0.0, 0.3347], ["H", 0.6667, 0.1667, 0.3347], ["H", 0.8333, 0.5, 0.3347], ["H", 0.0, 0.8333, 0.3347], ["H", 0.0, 0.3333, 0.3347], ["Si", 0.9992, 0.4999, 0.999], ["Si", 0.1602, 0.8295, 0.9999], ["Si", 0.9936, 0.9953, 0.9999], ["Si", 0.1644, 0.3324, 1.0], ["Si", 0.3343, 0.6704, 0.0004], ["Si", 0.3282, 0.1634, 0.9977], ["Si", 0.4994, 0.5017, 0.9987], ["Si", 0.6626, 0.8327, 0.9987], ["Si", 0.4964, 0.9995, 0.9996], ["Si", 0.6701, 0.3385, 0.9975], ["Si", 0.8308, 0.6677, 0.0009], ["Si", 0.8301, 0.1644, 0.0005], ["C", 0.1647, 0.6655, 0.0138], ["C", 0.3298, 0.9989, 0.013], ["C", 0.1633, 0.1645, 0.0129], ["C", 0.332, 0.4997, 0.0133], ["C", 0.4997, 0.8361, 0.0139], ["C", 0.4983, 0.3325, 0.0117], ["C", 0.6629, 0.6668, 0.0137], ["C", 0.8294, 0.998, 0.0136], ["C", 0.6635, 0.1683, 0.0133], ["C", 0.8332, 0.5008, 0.0134], ["C", 0.9971, 0.833, 0.0145], ["C", 0.9978, 0.332, 0.0135], ["Si", 0.1662, 0.6664, 0.0537], ["Si", 0.3329, 0.0, 0.0533], ["Si", 0.1664, 0.1662, 0.0533], ["Si", 0.3333, 0.4999, 0.0535], ["Si", 0.5002, 0.834, 0.0537], ["Si", 0.4999, 0.333, 0.0527], ["Si", 0.6656, 0.6667, 0.0536], ["Si", 0.8324, 0.9997, 0.0537], ["Si", 0.6664, 0.1672, 0.0535], ["Si", 0.8332, 0.4998, 0.0535], ["Si", 0.9996, 0.8333, 0.0541], ["Si", 0.9994, 0.333, 0.0537], ["C", 0.1667, 0.5, 0.0673], ["C", 0.3333, 0.8333, 0.0673], ["C", 0.1667, 1.0, 0.0673], ["C", 0.3333, 0.3333, 0.0673], ["C", 0.5, 0.6667, 0.0673], ["C", 0.5, 0.1667, 0.0673], ["C", 0.6667, 0.5, 0.0673], ["C", 0.8333, 0.8333, 0.0673], ["C", 0.6667, 1.0, 0.0673], ["C", 0.8333, 0.3333, 0.0673], ["C", 0.0, 0.6667, 0.0673], ["C", 0.0, 0.1667, 0.0673], ["Si", 0.1667, 0.5, 0.1078], ["Si", 0.3333, 0.8333, 0.1078], ["Si", 0.1667, 1.0, 0.1078], ["Si", 0.3333, 0.3333, 0.1078], ["Si", 0.5, 0.6667, 0.1078], ["Si", 0.5, 0.1667, 0.1078], ["Si", 0.6667, 0.5, 0.1078], ["Si", 0.8333, 0.8333, 0.1078], ["Si", 0.6667, 1.0, 0.1078], ["Si", 0.8333, 0.3333, 0.1078], ["Si", 0.0, 0.6667, 0.1078], ["Si", 0.0, 0.1667, 0.1078], ["C", 0.1667, 0.6667, 0.1213], ["C", 0.3333, 0.0, 0.1213], ["C", 0.1667, 0.1667, 0.1213], ["C", 0.3333, 0.5, 0.1213], ["C", 0.5, 0.8333, 0.1213], ["C", 0.5, 0.3333, 0.1213], ["C", 0.6667, 0.6667, 0.1213], ["C", 0.8333, 0.0, 0.1213], ["C", 0.6667, 0.1667, 0.1213], ["C", 0.8333, 0.5, 0.1213], ["C", 0.0, 0.8333, 0.1213], ["C", 0.0, 0.3333, 0.1213], ["Si", 0.1667, 0.6667, 0.1617], ["Si", 0.3333, 0.0, 0.1617], ["Si", 0.1667, 0.1667, 0.1617], ["Si", 0.3333, 0.5, 0.1617], ["Si", 0.5, 0.8333, 0.1617], ["Si", 0.5, 0.3333, 0.1617], ["Si", 0.6667, 0.6667, 0.1617], ["Si", 0.8333, 0.0, 0.1617], ["Si", 0.6667, 0.1667, 0.1617], ["Si", 0.8333, 0.5, 0.1617], ["Si", 0.0, 0.8333, 0.1617], ["Si", 0.0, 0.3333, 0.1617], ["C", 1.0, 0.5, 0.1751], ["C", 0.1667, 0.8333, 0.1751], ["C", 0.0, 0.0, 0.1751], ["C", 0.1667, 0.3333, 0.1751], ["C", 0.3333, 0.6667, 0.1751], ["C", 0.3333, 0.1667, 0.1751], ["C", 0.5, 0.5, 0.1751], ["C", 0.6667, 0.8333, 0.1751], ["C", 0.5, 1.0, 0.1751], ["C", 0.6667, 0.3333, 0.1751], ["C", 0.8333, 0.6667, 0.1751], ["C", 0.8333, 0.1667, 0.1751], ["Si", 1.0, 0.5, 0.2156], ["Si", 0.1667, 0.8333, 0.2156], ["Si", 0.0, 0.0, 0.2156], ["Si", 0.1667, 0.3333, 0.2156], ["Si", 0.3333, 0.6667, 0.2156], ["Si", 0.3333, 0.1667, 0.2156], ["Si", 0.5, 0.5, 0.2156], ["Si", 0.6667, 0.8333, 0.2156], ["Si", 0.5, 1.0, 0.2156], ["Si", 0.6667, 0.3333, 0.2156], ["Si", 0.8333, 0.6667, 0.2156], ["Si", 0.8333, 0.1667, 0.2156], ["C", 0.1667, 0.6667, 0.2291], ["C", 0.3333, 0.0, 0.2291], ["C", 0.1667, 0.1667, 0.2291], ["C", 0.3333, 0.5, 0.2291], ["C", 0.5, 0.8333, 0.2291], ["C", 0.5, 0.3333, 0.2291], ["C", 0.6667, 0.6667, 0.2291], ["C", 0.8333, 0.0, 0.2291], ["C", 0.6667, 0.1667, 0.2291], ["C", 0.8333, 0.5, 0.2291], ["C", 0.0, 0.8333, 0.2291], ["C", 0.0, 0.3333, 0.2291], ["H", 0.1667, 0.6667, 0.252], ["H", 0.3333, 0.0, 0.252], ["H", 0.1667, 0.1667, 0.252], ["H", 0.3333, 0.5, 0.252], ["H", 0.5, 0.8333, 0.252], ["H", 0.5, 0.3333, 0.252], ["H", 0.6667, 0.6667, 0.252], ["H", 0.8333, 0.0, 0.252], ["H", 0.6667, 0.1667, 0.252], ["H", 0.8333, 0.5, 0.252], ["H", 0.0, 0.8333, 0.252], ["H", 0.0, 0.3333, 0.252], ["O", 0.0528, 0.4973, 0.9052], ["N", 0.5263, 0.9117, 0.6889], ["O", 0.3304, 0.8119, 0.8558], ["O", 0.5016, 0.0984, 0.85], ["O", 0.145, 0.2825, 0.682], ["In", 0.5503, 0.7038, 0.7726], ["O", 0.3508, 0.3871, 0.8441], ["O", 0.8374, 0.2917, 0.8483], ["O", 0.6442, 0.9789, 0.8192], ["Ti", 0.7507, 0.8729, 0.8357], ["In", 0.6331, 0.2649, 0.8777], ["In", 0.6196, 0.6454, 0.7119], ["O", 0.7022, 0.8463, 0.7391], ["O", 0.7531, 0.8249, 0.7975], ["In", 0.9762, 0.2254, 0.6527], ["N", 0.3593, 0.5683, 0.9107], ["Ti", 0.3768, 0.9395, 0.7014], ["In", 0.5214, 0.8551, 0.6458], ["In", 0.5566, 0.6829, 0.9321], ["Ti", 0.9039, 0.7919, 0.9342], ["N", 0.0426, 0.452, 0.7423], ["Ti", 0.8776, 0.4649, 0.9325], ["N", 0.6893, 0.346, 0.9605], ["N", 0.3183, 0.1562, 0.9606], ["O", 0.2021, 0.5486, 0.6734], ["O", 0.6044, 0.7164, 0.8499], ["N", 0.2341, 0.8304, 0.793], ["In", 0.2202, 0.4584, 0.716], ["N", 0.5637, 0.5139, 0.7874], ["In", 0.2163, 0.0058, 0.6475], ["N", 0.0336, 0.9309, 0.6739], ["N", 0.7619, 0.2747, 0.7887], ["N", 0.7058, 0.4761, 0.8594], ["O", 0.1539, 0.3307, 0.6219], ["O", 0.9295, 0.1319, 0.733], ["In", 0.6544, 0.1987, 0.648], ["O", 0.0693, 0.9543, 0.9154], ["Ti", 0.249, 0.4877, 0.8202], ["O", 0.7319, 0.2114, 0.7332], ["O", 0.3621, 0.0914, 0.6839], ["Ti", 0.8632, 0.875, 0.6508], ["N", 0.0494, 0.9283, 0.738], ["In", 0.6659, 0.5217, 0.6484], ["O", 0.3917, 0.6631, 0.8058], ["Ti", 0.1698, 0.6585, 0.8782], ["In", 0.1926, 0.5215, 0.9405], ["In", 0.7322, 0.0329, 0.7078], ["N", 0.0198, 0.6627, 0.8595], ["Ti", 0.3907, 0.3637, 0.7648], ["N", 0.7991, 0.5925, 0.7231], ["O", 0.5511, 0.3502, 0.7402], ["O", 0.3327, 0.1809, 0.6223], ["In", 0.4199, 0.8769, 0.8161], ["O", 0.3441, 0.6678, 0.6243], ["O", 0.4973, 0.5055, 0.6215], ["O", 0.877, 0.0643, 0.8536], ["Ti", 0.3118, 0.4134, 0.8861], ["In", 0.5654, 0.1878, 0.7636], ["N", 0.1229, 0.2422, 0.8981], ["O", 0.2459, 0.8209, 0.9033], ["O", 0.5038, 0.5042, 0.9637], ["O", 0.1647, 0.8136, 0.6244], ["In", 0.0643, 0.8236, 0.8237], ["O", 0.9201, 0.1557, 0.7886], ["O", 0.8343, 0.01, 0.67], ["O", 0.1475, 0.8245, 0.9657], ["In", 0.9548, 0.2817, 0.8839], ["Ti", 0.9006, 0.2677, 0.7575], ["In", 0.1029, 0.6185, 0.7745], ["In", 0.8164, 0.4118, 0.7048], ["O", 0.6819, 0.8404, 0.6227], ["N", 0.0016, 0.4914, 0.9629], ["O", 0.9805, 0.9861, 0.9653], ["O", 0.1603, 0.3305, 0.965], ["O", 0.8255, 0.1807, 0.6211], ["N", 0.9027, 0.6307, 0.9142], ["Ti", 0.113, 0.6361, 0.6541], ["In", 0.5734, 0.5191, 0.8321], ["O", 0.4995, 0.0073, 0.9644], ["O", 0.4419, 0.1069, 0.9056], ["N", 0.4981, 0.0163, 0.6258], ["N", 0.9265, 0.631, 0.7951], ["N", 0.3863, 0.1893, 0.7837], ["Ti", 0.3437, 0.9839, 0.8727], ["In", 0.2634, 0.178, 0.8199], ["O", 0.0799, 0.4708, 0.8086], ["O", 0.6618, 0.8374, 0.9644], ["O", 0.6341, 0.351, 0.6767], ["O", 0.2041, 0.7921, 0.6886], ["In", 0.0378, 0.0289, 0.8752], ["N", 0.7559, 0.7537, 0.909], ["In", 0.3199, 0.471, 0.6485], ["O", 0.2546, 0.3548, 0.7924], ["In", 0.5028, 0.3269, 0.9395], ["O", 0.8241, 0.251, 0.6786], ["O", 0.9988, 0.006, 0.6215], ["O", 0.2697, 0.2663, 0.7301], ["In", 0.9096, 0.9628, 0.7666], ["O", 0.465, 0.4805, 0.6796], ["O", 0.89, 0.8225, 0.8525], ["In", 0.0848, 0.0957, 0.7077], ["In", 0.3073, 0.962, 0.9385], ["Ti", 0.7972, 0.1664, 0.8154], ["O", 0.4486, 0.3709, 0.9001], ["O", 0.2028, 0.501, 0.8593], ["In", 0.7555, 0.5521, 0.7666], ["O", 0.6782, 0.3639, 0.6207], ["N", 0.4253, 0.5553, 0.7391], ["O", 0.0742, 0.0003, 0.7989], ["O", 0.0222, 0.5129, 0.6229], ["In", 0.1362, 0.1529, 0.9389], ["In", 0.2257, 0.9858, 0.7651], ["In", 0.8881, 0.4887, 0.8293], ["O", 0.8347, 0.6895, 0.6231], ["In", 0.991, 0.7655, 0.7045], ["O", 0.3477, 0.6812, 0.9663], ["In", 0.4429, 0.2976, 0.7008], ["In", 0.7233, 0.1518, 0.9494], ["N", 0.2078, 0.0223, 0.8533], ["Ti", 0.8279, 0.658, 0.8798], ["O", 0.9512, 0.5821, 0.6738], ["O", 0.4084, 0.9956, 0.7392], ["O", 0.7306, 0.7155, 0.6729], ["O", 0.8281, 0.6754, 0.9669], ["N", 0.7804, 0.2666, 0.9102]]}, "structure_after_r2scan": {"lattice_angstrom": [[9.228, 5.328, 0.0], [-9.228, 5.328, 0.0], [0.0, 0.0, 46.71]], "sites_fractional": [["Si", 0.0058, 0.5024, 0.5876], ["Si", 0.1675, 0.8283, 0.5871], ["Si", 0.002, 0.0042, 0.5858], ["Si", 0.1656, 0.3333, 0.5858], ["Si", 0.336, 0.6687, 0.5875], ["Si", 0.3336, 0.1709, 0.5877], ["Si", 0.5032, 0.5027, 0.5861], ["Si", 0.6716, 0.8357, 0.5875], ["Si", 0.5005, 0.0065, 0.589], ["Si", 0.6702, 0.3396, 0.5861], ["Si", 0.8384, 0.6732, 0.5871], ["Si", 0.833, 0.1683, 0.5861], ["C", 0.17, 0.6662, 0.573], ["C", 0.3326, 0.0012, 0.5746], ["C", 0.1683, 0.1693, 0.5729], ["C", 0.3346, 0.5016, 0.5739], ["C", 0.5028, 0.8375, 0.575], ["C", 0.5013, 0.3354, 0.5732], ["C", 0.6698, 0.6691, 0.5733], ["C", 0.8344, 0.0023, 0.573], ["C", 0.6668, 0.1698, 0.5737], ["C", 0.8392, 0.5056, 0.574], ["C", 0.0042, 0.8368, 0.5737], ["C", 0.0001, 0.3344, 0.5732], ["Si", 0.1672, 0.6664, 0.5328], ["Si", 0.3331, 0.0001, 0.5335], ["Si", 0.167, 0.1669, 0.5327], ["Si", 0.3334, 0.5003, 0.533], ["Si", 0.5004, 0.8343, 0.5336], ["Si", 0.4999, 0.3334, 0.5329], ["Si", 0.6673, 0.6671, 0.5329], ["Si", 0.8332, 0.0002, 0.5328], ["Si", 0.6661, 0.1667, 0.5331], ["Si", 0.8348, 0.5013, 0.5332], ["Si", 0.0009, 0.8338, 0.533], ["Si", 0.9998, 0.3335, 0.5328], ["C", 0.1667, 0.5, 0.5194], ["C", 0.3333, 0.8333, 0.5194], ["C", 0.1667, 1.0, 0.5194], ["C", 0.3333, 0.3333, 0.5194], ["C", 0.5, 0.6667, 0.5194], ["C", 0.5, 0.1667, 0.5194], ["C", 0.6667, 0.5, 0.5194], ["C", 0.8333, 0.8333, 0.5194], ["C", 0.6667, 1.0, 0.5194], ["C", 0.8333, 0.3333, 0.5194], ["C", 0.0, 0.6667, 0.5194], ["C", 0.0, 0.1667, 0.5194], ["Si", 0.1667, 0.5, 0.4789], ["Si", 0.3333, 0.8333, 0.4789], ["Si", 0.1667, 1.0, 0.4789], ["Si", 0.3333, 0.3333, 0.4789], ["Si", 0.5, 0.6667, 0.4789], ["Si", 0.5, 0.1667, 0.4789], ["Si", 0.6667, 0.5, 0.4789], ["Si", 0.8333, 0.8333, 0.4789], ["Si", 0.6667, 1.0, 0.4789], ["Si", 0.8333, 0.3333, 0.4789], ["Si", 0.0, 0.6667, 0.4789], ["Si", 0.0, 0.1667, 0.4789], ["C", 0.1667, 0.6667, 0.4654], ["C", 0.3333, 0.0, 0.4654], ["C", 0.1667, 0.1667, 0.4654], ["C", 0.3333, 0.5, 0.4654], ["C", 0.5, 0.8333, 0.4654], ["C", 0.5, 0.3333, 0.4654], ["C", 0.6667, 0.6667, 0.4654], ["C", 0.8333, 0.0, 0.4654], ["C", 0.6667, 0.1667, 0.4654], ["C", 0.8333, 0.5, 0.4654], ["C", 0.0, 0.8333, 0.4654], ["C", 0.0, 0.3333, 0.4654], ["Si", 0.1667, 0.6667, 0.425], ["Si", 0.3333, 0.0, 0.425], ["Si", 0.1667, 0.1667, 0.425], ["Si", 0.3333, 0.5, 0.425], ["Si", 0.5, 0.8333, 0.425], ["Si", 0.5, 0.3333, 0.425], ["Si", 0.6667, 0.6667, 0.425], ["Si", 0.8333, 0.0, 0.425], ["Si", 0.6667, 0.1667, 0.425], ["Si", 0.8333, 0.5, 0.425], ["Si", 0.0, 0.8333, 0.425], ["Si", 0.0, 0.3333, 0.425], ["C", 1.0, 0.5, 0.4116], ["C", 0.1667, 0.8333, 0.4116], ["C", 0.0, 0.0, 0.4116], ["C", 0.1667, 0.3333, 0.4116], ["C", 0.3333, 0.6667, 0.4116], ["C", 0.3333, 0.1667, 0.4116], ["C", 0.5, 0.5, 0.4116], ["C", 0.6667, 0.8333, 0.4116], ["C", 0.5, 1.0, 0.4116], ["C", 0.6667, 0.3333, 0.4116], ["C", 0.8333, 0.6667, 0.4116], ["C", 0.8333, 0.1667, 0.4116], ["Si", 1.0, 0.5, 0.3711], ["Si", 0.1667, 0.8333, 0.3711], ["Si", 0.0, 0.0, 0.3711], ["Si", 0.1667, 0.3333, 0.3711], ["Si", 0.3333, 0.6667, 0.3711], ["Si", 0.3333, 0.1667, 0.3711], ["Si", 0.5, 0.5, 0.3711], ["Si", 0.6667, 0.8333, 0.3711], ["Si", 0.5, 1.0, 0.3711], ["Si", 0.6667, 0.3333, 0.3711], ["Si", 0.8333, 0.6667, 0.3711], ["Si", 0.8333, 0.1667, 0.3711], ["C", 0.1667, 0.6667, 0.3576], ["C", 0.3333, 0.0, 0.3576], ["C", 0.1667, 0.1667, 0.3576], ["C", 0.3333, 0.5, 0.3576], ["C", 0.5, 0.8333, 0.3576], ["C", 0.5, 0.3333, 0.3576], ["C", 0.6667, 0.6667, 0.3576], ["C", 0.8333, 0.0, 0.3576], ["C", 0.6667, 0.1667, 0.3576], ["C", 0.8333, 0.5, 0.3576], ["C", 0.0, 0.8333, 0.3576], ["C", 0.0, 0.3333, 0.3576], ["H", 0.1667, 0.6667, 0.3347], ["H", 0.3333, 0.0, 0.3347], ["H", 0.1667, 0.1667, 0.3347], ["H", 0.3333, 0.5, 0.3347], ["H", 0.5, 0.8333, 0.3347], ["H", 0.5, 0.3333, 0.3347], ["H", 0.6667, 0.6667, 0.3347], ["H", 0.8333, 0.0, 0.3347], ["H", 0.6667, 0.1667, 0.3347], ["H", 0.8333, 0.5, 0.3347], ["H", 0.0, 0.8333, 0.3347], ["H", 0.0, 0.3333, 0.3347], ["Si", 0.9986, 0.4971, 0.9996], ["Si", 0.1577, 0.8257, 0.9993], ["Si", 0.9943, 0.9931, 0.0002], ["Si", 0.1645, 0.3305, 0.9998], ["Si", 0.3352, 0.6692, 0.0002], ["Si", 0.329, 0.1601, 0.9977], ["Si", 0.4989, 0.4967, 0.9991], ["Si", 0.6641, 0.8288, 0.9981], ["Si", 0.4982, 0.9968, 0.9999], ["Si", 0.669, 0.3338, 0.9991], ["Si", 0.8309, 0.6635, 0.0019], ["Si", 0.8305, 0.1614, 0.0013], ["C", 0.165, 0.6643, 0.0131], ["C", 0.3289, 0.9945, 0.012], ["C", 0.1641, 0.1626, 0.0122], ["C", 0.3323, 0.4981, 0.0126], ["C", 0.5017, 0.8336, 0.0134], ["C", 0.4975, 0.3285, 0.0118], ["C", 0.663, 0.6633, 0.0132], ["C", 0.8299, 0.9945, 0.0132], ["C", 0.6637, 0.1651, 0.0136], ["C", 0.8327, 0.4974, 0.0139], ["C", 0.9973, 0.8306, 0.0143], ["C", 0.9987, 0.3302, 0.0133], ["Si", 0.1661, 0.6664, 0.0536], ["Si", 0.3323, 0.9988, 0.0533], ["Si", 0.1664, 0.1659, 0.0534], ["Si", 0.3333, 0.4997, 0.0535], ["Si", 0.5007, 0.8335, 0.0537], ["Si", 0.4995, 0.3322, 0.0531], ["Si", 0.6654, 0.6662, 0.0537], ["Si", 0.8323, 0.9987, 0.0538], ["Si", 0.6661, 0.1665, 0.0539], ["Si", 0.8332, 0.4992, 0.054], ["Si", 0.9999, 0.8331, 0.0542], ["Si", 0.9996, 0.3327, 0.0539], ["C", 0.1667, 0.5, 0.0673], ["C", 0.3333, 0.8333, 0.0673], ["C", 0.1667, 1.0, 0.0673], ["C", 0.3333, 0.3333, 0.0673], ["C", 0.5, 0.6667, 0.0673], ["C", 0.5, 0.1667, 0.0673], ["C", 0.6667, 0.5, 0.0673], ["C", 0.8333, 0.8333, 0.0673], ["C", 0.6667, 1.0, 0.0673], ["C", 0.8333, 0.3333, 0.0673], ["C", 0.0, 0.6667, 0.0673], ["C", 0.0, 0.1667, 0.0673], ["Si", 0.1667, 0.5, 0.1078], ["Si", 0.3333, 0.8333, 0.1078], ["Si", 0.1667, 1.0, 0.1078], ["Si", 0.3333, 0.3333, 0.1078], ["Si", 0.5, 0.6667, 0.1078], ["Si", 0.5, 0.1667, 0.1078], ["Si", 0.6667, 0.5, 0.1078], ["Si", 0.8333, 0.8333, 0.1078], ["Si", 0.6667, 1.0, 0.1078], ["Si", 0.8333, 0.3333, 0.1078], ["Si", 0.0, 0.6667, 0.1078], ["Si", 0.0, 0.1667, 0.1078], ["C", 0.1667, 0.6667, 0.1213], ["C", 0.3333, 0.0, 0.1213], ["C", 0.1667, 0.1667, 0.1213], ["C", 0.3333, 0.5, 0.1213], ["C", 0.5, 0.8333, 0.1213], ["C", 0.5, 0.3333, 0.1213], ["C", 0.6667, 0.6667, 0.1213], ["C", 0.8333, 0.0, 0.1213], ["C", 0.6667, 0.1667, 0.1213], ["C", 0.8333, 0.5, 0.1213], ["C", 0.0, 0.8333, 0.1213], ["C", 0.0, 0.3333, 0.1213], ["Si", 0.1667, 0.6667, 0.1617], ["Si", 0.3333, 0.0, 0.1617], ["Si", 0.1667, 0.1667, 0.1617], ["Si", 0.3333, 0.5, 0.1617], ["Si", 0.5, 0.8333, 0.1617], ["Si", 0.5, 0.3333, 0.1617], ["Si", 0.6667, 0.6667, 0.1617], ["Si", 0.8333, 0.0, 0.1617], ["Si", 0.6667, 0.1667, 0.1617], ["Si", 0.8333, 0.5, 0.1617], ["Si", 0.0, 0.8333, 0.1617], ["Si", 0.0, 0.3333, 0.1617], ["C", 1.0, 0.5, 0.1751], ["C", 0.1667, 0.8333, 0.1751], ["C", 0.0, 0.0, 0.1751], ["C", 0.1667, 0.3333, 0.1751], ["C", 0.3333, 0.6667, 0.1751], ["C", 0.3333, 0.1667, 0.1751], ["C", 0.5, 0.5, 0.1751], ["C", 0.6667, 0.8333, 0.1751], ["C", 0.5, 1.0, 0.1751], ["C", 0.6667, 0.3333, 0.1751], ["C", 0.8333, 0.6667, 0.1751], ["C", 0.8333, 0.1667, 0.1751], ["Si", 1.0, 0.5, 0.2156], ["Si", 0.1667, 0.8333, 0.2156], ["Si", 0.0, 0.0, 0.2156], ["Si", 0.1667, 0.3333, 0.2156], ["Si", 0.3333, 0.6667, 0.2156], ["Si", 0.3333, 0.1667, 0.2156], ["Si", 0.5, 0.5, 0.2156], ["Si", 0.6667, 0.8333, 0.2156], ["Si", 0.5, 1.0, 0.2156], ["Si", 0.6667, 0.3333, 0.2156], ["Si", 0.8333, 0.6667, 0.2156], ["Si", 0.8333, 0.1667, 0.2156], ["C", 0.1667, 0.6667, 0.2291], ["C", 0.3333, 0.0, 0.2291], ["C", 0.1667, 0.1667, 0.2291], ["C", 0.3333, 0.5, 0.2291], ["C", 0.5, 0.8333, 0.2291], ["C", 0.5, 0.3333, 0.2291], ["C", 0.6667, 0.6667, 0.2291], ["C", 0.8333, 0.0, 0.2291], ["C", 0.6667, 0.1667, 0.2291], ["C", 0.8333, 0.5, 0.2291], ["C", 0.0, 0.8333, 0.2291], ["C", 0.0, 0.3333, 0.2291], ["H", 0.1667, 0.6667, 0.252], ["H", 0.3333, 0.0, 0.252], ["H", 0.1667, 0.1667, 0.252], ["H", 0.3333, 0.5, 0.252], ["H", 0.5, 0.8333, 0.252], ["H", 0.5, 0.3333, 0.252], ["H", 0.6667, 0.6667, 0.252], ["H", 0.8333, 0.0, 0.252], ["H", 0.6667, 0.1667, 0.252], ["H", 0.8333, 0.5, 0.252], ["H", 0.0, 0.8333, 0.252], ["H", 0.0, 0.3333, 0.252], ["O", 0.0629, 0.506, 0.9055], ["N", 0.5719, 0.9326, 0.6865], ["O", 0.3496, 0.8025, 0.8563], ["O", 0.5232, 0.0823, 0.8501], ["O", 0.1698, 0.2712, 0.68], ["In", 0.5703, 0.691, 0.7721], ["O", 0.3616, 0.3712, 0.8437], ["O", 0.8586, 0.2737, 0.8498], ["O", 0.6622, 0.9553, 0.8166], ["Ti", 0.7694, 0.8509, 0.8331], ["In", 0.6523, 0.2545, 0.8773], ["In", 0.6478, 0.6407, 0.7115], ["O", 0.7282, 0.8407, 0.7384], ["O", 0.7795, 0.804, 0.7956], ["In", 0.9898, 0.2032, 0.6507], ["N", 0.3644, 0.571, 0.9097], ["Ti", 0.4154, 0.9375, 0.7007], ["In", 0.5199, 0.8438, 0.645], ["In", 0.5588, 0.6624, 0.9338], ["Ti", 0.9478, 0.8026, 0.9396], ["N", 0.0648, 0.4411, 0.7407], ["Ti", 0.8551, 0.4487, 0.9372], ["N", 0.6887, 0.3401, 0.9615], ["N", 0.3217, 0.1485, 0.9598], ["O", 0.2379, 0.54, 0.6729], ["O", 0.622, 0.6985, 0.8489], ["N", 0.2581, 0.8157, 0.7919], ["In", 0.2443, 0.4455, 0.7153], ["N", 0.5832, 0.5018, 0.787], ["In", 0.2836, 0.9957, 0.6462], ["N", 0.0809, 0.9239, 0.6703], ["N", 0.7898, 0.2619, 0.7909], ["N", 0.7273, 0.4599, 0.8557], ["O", 0.1589, 0.3301, 0.6212], ["O", 0.9671, 0.1285, 0.7338], ["In", 0.6742, 0.1935, 0.649], ["O", 0.0783, 0.9513, 0.9147], ["Ti", 0.2666, 0.4697, 0.8195], ["O", 0.7634, 0.2017, 0.7348], ["O", 0.4008, 0.0937, 0.6856], ["Ti", 0.9081, 0.8714, 0.6508], ["N", 0.0791, 0.9189, 0.735], ["In", 0.6804, 0.5169, 0.648], ["O", 0.4056, 0.6451, 0.8048], ["Ti", 0.1958, 0.6504, 0.8787], ["In", 0.1938, 0.5217, 0.9412], ["In", 0.7702, 0.0329, 0.7079], ["N", 0.0402, 0.6439, 0.8582], ["Ti", 0.4162, 0.349, 0.7648], ["N", 0.8215, 0.5817, 0.7231], ["O", 0.5816, 0.3385, 0.7424], ["O", 0.3297, 0.1787, 0.6226], ["In", 0.4387, 0.8591, 0.8164], ["O", 0.3383, 0.6669, 0.6236], ["O", 0.5074, 0.5065, 0.6214], ["O", 0.8956, 0.0445, 0.8483], ["Ti", 0.3241, 0.4134, 0.886], ["In", 0.5937, 0.1732, 0.7654], ["N", 0.1333, 0.2358, 0.897], ["O", 0.2604, 0.8185, 0.9033], ["O", 0.5034, 0.4917, 0.9636], ["O", 0.168, 0.804, 0.6222], ["In", 0.0873, 0.8089, 0.8221], ["O", 0.9399, 0.1357, 0.7888], ["O", 0.8829, 0.0032, 0.6736], ["O", 0.1377, 0.8208, 0.9637], ["In", 0.9742, 0.2926, 0.8875], ["Ti", 0.93, 0.2568, 0.7586], ["In", 0.1272, 0.6046, 0.7736], ["In", 0.8584, 0.4079, 0.7054], ["O", 0.6816, 0.8359, 0.6226], ["N", 0.9988, 0.4902, 0.9629], ["O", 0.9853, 0.9806, 0.9647], ["O", 0.1599, 0.3282, 0.9642], ["O", 0.8283, 0.1713, 0.6213], ["N", 0.8574, 0.613, 0.9152], ["Ti", 0.1507, 0.6298, 0.6521], ["In", 0.5833, 0.4985, 0.8317], ["O", 0.5068, 0.0055, 0.9642], ["O", 0.4532, 0.1044, 0.9049], ["N", 0.4951, 0.0146, 0.6268], ["N", 0.9515, 0.6169, 0.7945], ["N", 0.4084, 0.1735, 0.7831], ["Ti", 0.3623, 0.9767, 0.8728], ["In", 0.2813, 0.1623, 0.8185], ["O", 0.0972, 0.4475, 0.8065], ["O", 0.6679, 0.8307, 0.963], ["O", 0.6754, 0.3543, 0.6773], ["O", 0.2713, 0.8043, 0.6772], ["In", 0.0578, 0.0263, 0.8735], ["N", 0.7961, 0.701, 0.911], ["In", 0.3309, 0.4351, 0.6493], ["O", 0.2763, 0.34, 0.7914], ["In", 0.5046, 0.3151, 0.939], ["O", 0.8528, 0.2409, 0.6787], ["O", 0.9966, 0.009, 0.6209], ["O", 0.302, 0.2606, 0.7288], ["In", 0.9364, 0.9507, 0.7646], ["O", 0.4972, 0.4714, 0.6785], ["O", 0.911, 0.8097, 0.8515], ["In", 0.1204, 0.0873, 0.7048], ["In", 0.3211, 0.9578, 0.9392], ["Ti", 0.8213, 0.1421, 0.817], ["O", 0.4632, 0.3751, 0.8999], ["O", 0.2204, 0.4931, 0.8587], ["In", 0.7774, 0.5444, 0.7666], ["O", 0.6774, 0.3521, 0.621], ["N", 0.4519, 0.5469, 0.7376], ["O", 0.098, 0.9839, 0.7966], ["O", 0.0291, 0.5092, 0.6227], ["In", 0.1456, 0.1542, 0.939], ["In", 0.2516, 0.971, 0.7634], ["In", 0.9034, 0.4594, 0.8262], ["O", 0.8444, 0.6883, 0.6224], ["In", 0.0015, 0.7542, 0.7018], ["O", 0.3481, 0.6835, 0.9656], ["In", 0.4872, 0.2992, 0.7022], ["In", 0.7326, 0.1365, 0.9501], ["N", 0.2242, 0.0078, 0.8522], ["Ti", 0.8649, 0.6399, 0.8736], ["O", 0.0025, 0.5824, 0.6771], ["O", 0.4383, 0.9813, 0.7397], ["O", 0.772, 0.7111, 0.6742], ["O", 0.837, 0.6678, 0.9673], ["N", 0.7907, 0.2634, 0.9118]]}, "definitions": "The barrier for holes is the channel's valence edge less the insulator's, and that for electrons is the insulator's conduction edge less the channel's. By our own rule, the glass's valence edge passes over one filled level for every 20 anions, which in oxides usually puts it 0.2 to 0.7 eV under the highest, and with nitrogen can put it further. Its conduction edge passes over up to as many empty levels that are spread over fewer than ten atoms.", "notes_on_the_results": {"known_limit": "Against 12 measured cases on GaN and SiC, ten of this method's conduction edges were within about 0.8 eV, as often high as low. MgO's was about 3 eV too low, and that of an oxide of Al and Ti 1.5 eV too high. So a change in the barrier for electrons between insulators was no better than predicting none. "}, "run_times": ["r²SCAN and HSE06 on the channel's crystal (8 atoms): 8 s on 16 vCPUs (Intel Xeon).", "melt, quench and vibrations of the glass with PET-MAD, 6 runs (112 atoms): 2,014 to 2,406 s each on 4 vCPUs (AMD EPYC).", "r²SCAN relaxation of the glass in the DFT code, 6 runs (112 atoms): 240 to 973 s each on 16 vCPUs (AMD EPYC, Intel Xeon).", "levels of the glass in the DFT code, once with HSE06 and twice with dielectric-dependent PBE0, 6 runs (112 atoms): 362 to 804 s each on 16 vCPUs (AMD EPYC, Intel Xeon).", "melt and quench of the insulator on the channel with PET-MAD, 10 runs (293 atoms): 785 to 4,073 s each on 16 vCPUs (AMD EPYC, Intel Xeon).", "r²SCAN relaxation of the stack in the DFT code, 10 runs (389 atoms): 314 to 1,133 s each on 16 vCPUs (AMD EPYC, Intel Xeon)."]}